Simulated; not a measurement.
{"molecule": "YCl2(NiPr2)", "what": "How dichloro(diisopropylamido)yttrium ionises, takes up an electron and breaks into ions, in the gas", "formula": "C6H14Cl2NY", "ligands": {"NiPr2": "diisopropylamido"}, "about": "Each species is calculated as one molecule in vacuum, in its lowest form found. Molecules are chosen to fill series, and some have never been made.", "note": "YCl2(NiPr2) has 2 further Y–C contacts at a bonding distance (2.89 Å).", "series": ["The ions of MCl2(NiPr2), in the gas", "The ions of YCl2X, in the gas", "Ions by the loss of Cl from MCl2(NiPr2), in the gas", "Ions by the loss of Cl from YCl2X, in the gas", "Ions by the loss of NiPr2 from MCl2(NiPr2), in the gas", "Ions by the loss of X from YCl2X, in the gas"], "method": {"program": "PySCF 2.15.1, with density fitting. Our own code converges most of its orbitals, by direct minimisation, moves the atoms, and does some of its sums in a faster order.", "structures": "Relaxed in ωB97X-D3(BJ) and def2-TZVP (def2-SVP on C and H past 12 atoms), with core potentials beyond Kr, and with diffuse s and p functions for an anion. Differences of its forces gave the harmonic vibrations. Hirshfeld's charges and spins rest on spherical, spin-restricted Hartree–Fock atoms in their ground configurations, with fractional fillings.", "search": "A neutral's shapes, conformers and spins were searched with the learned potential OrbMol-v2, and then with DFT. Each ion was relaxed in its likely spins, first in def2-SVP, from the neutral's structure, from forms that the potential proposed and, with up to 8 atoms, from stretched and bent ones. NiPr2⁺ also started with a hydrogen moved on to the radical's N, O or S. An ion is given in the lowest form that any start reached, even if its bonds changed. Other isomers weren't searched for, and may lie lower.", "energies": "Differences of single points on those structures, with all electrons and scalar relativity (X2C), in x2c-TZVPPall with diffuse s, p and d functions (on H, x2c-TZVPall with a diffuse s). Each electronic state is the lowest found in ωB97X-D3(BJ), and the other methods start from it. Open shells are unrestricted, and so is a singlet where that was found to lower it. The main method is ωB97M-V, whose VV10 term is added after convergence, and B2GP-PLYP is a double hybrid. Each species has the spin that is lowest in ωB97M-V, unless all three other functionals put another lower. PBE0, and r²SCAN more so, tend to spread a hole or an extra electron too widely, which makes such ions too stable. An anion counts only if it holds its electron, in ωB97M-V and at its own structure, since the energy of one that doesn't depends on the basis.", "shared_terms": "Every method's value includes the same spin–orbit shift, from two-component X2C with Boettger's screening, in a split-valence basis, with 30% exact and 70% non-collinear Slater exchange, whose spin part is scaled where a transition metal's spin would otherwise change. In tests that scaling itself lowered a state by up to 0.14 eV (2% of an ionisation energy), and which states had it isn't recorded. The shift can also miss much of a degenerate level's lowering, which matters most in small radicals of heavy metals. Adiabatic values and thresholds are for 0 K, with the same unscaled zero-point energies. Vertical ones have none. An affinity is positive where the anion lies below the neutral.", "neutrals_whose_search_was_refined_in_PBE0-D3(BJ)_in_dft": ["YCl2(NiPr2)", "YCl2", "NiPr2"]}, "checks_against_measurements": ["On 24 measured vertical ionisation energies of transition metals' compounds (d⁰ and d¹⁰ halides and oxides, metallocenes and two carbonyls), ωB97M-V is off by a mean of 0.22 eV (2.3%), which passes the limit of 5% that was set beforehand, as do its trends. It had no case like this one, so this counts as unchecked.", "On 23 measured adiabatic ionisation energies of transition metals' compounds (small oxides, carbonyls, Cp compounds and three monofluorides), ωB97M-V is off by a mean of 0.22 eV (2.9%), which passes the limit of 5% that was set beforehand, as do its trends. It had no case like this one, so this counts as unchecked.", "On 36 measured adiabatic electron affinities of transition metals' compounds (mostly oxides and carbonyls, with only two halides), ωB97M-V is off by a mean of 0.20 eV (9.8%), which passes the limit of 12% that was set beforehand, as do its trends. It had no case like this one, so this counts as unchecked.", "On 14 measured vertical detachment energies (two thirds of them of metal halides' closed-shell anions), ωB97M-V is off by a mean of 0.13 eV (2.7%), but that is too few to judge. It gave no value for 1 more. Its mean signed error is -2.0%, and its largest is 0.22 eV. Its differences between related molecules are 17% off, and 5 of the 5 that are clearly not zero have the right sign. The other methods' mean errors are PBE0-D3(BJ) 11.1% on 14, r²SCAN-D4 15.0% on 14, B2GP-PLYP-D3(BJ) 5.4% on 14, CCSD(T) 1.2% on 14.", "On 16 measured thresholds of dissociative ionisation (of halomethanes, three hydrides and three carbonyls), ωB97M-V is off by a mean of 0.25 eV (2.1%), which passes the limit of 3% that was set beforehand, as do its trends. It had no case like this one, so this counts as unchecked.", "Vertical affinities and the other thresholds have no check of their own."], "check_of_the_search": "120 of these molecules, of up to 25 atoms, were drawn at random and calculated again from other starts, with twice the search. Of 63 main-group ones, 59 kept their ionisation energies and adiabatic affinity within 0.05 eV (about 0.5% of an ionisation energy), and in 1 a value changed by over 0.2 eV or only one search found the ion. Of 57 with a transition metal, 54 kept their ionisation energies and adiabatic affinity within 0.05 eV (about 0.5% of an ionisation energy), and in none a value changed by over 0.2 eV or only one search found the ion.", "check_in_a_second_code": "Psi4 1.11 repeated ωB97M-V's single points for 56 small molecules drawn at random, from its own first guess and with no search for the electronic state. Of 99 adiabatic ionisation energies and affinities, 88 agree within 0.02 eV (about 0.2% of an ionisation energy, or 1% of an affinity), and 9 differ by over 0.1 eV. In 8 of those Psi4's total energies are the higher, as they would be if it stopped in a higher state. The median difference is 0.3 meV. ", "ionisation": {"vertical_ionisation_energy": {"eV": {"ωB97M-V": 7.97, "PBE0-D3(BJ)": 7.8, "r²SCAN-D4": 7.71, "B2GP-PLYP-D3(BJ)": 7.99}, "agreement": "They agree on its sign, and span 0.28 eV (4% of ωB97M-V's).", "of_which_eV": {"spin–orbit": 0.0}}, "adiabatic_ionisation_energy": {"eV": {"ωB97M-V": 7.51, "PBE0-D3(BJ)": 7.37, "r²SCAN-D4": 7.32, "B2GP-PLYP-D3(BJ)": 7.54}, "agreement": "They agree on its sign, and span 0.22 eV (3% of ωB97M-V's).", "of_which_eV": {"zero-point": -0.02, "spin–orbit": 0.0}}, "the_ion's_relaxation_from_the_neutral's_structure_in_ωB97M-V_eV": -0.44, "the_orbital_that_is_emptied_in_ωB97M-V": {"percent_on": {"N 2p": 70, "H 1s": 10, "C 2p": 8, "Y 4d": 5}, "rms_radius_Å": 1.6, "without_that_electron_it_is_a": "doublet"}}, "attachment": {"adiabatic_electron_affinity": {"the_ion_is": "rearranged", "eV": {"ωB97M-V": 0.79, "PBE0-D3(BJ)": 0.92, "r²SCAN-D4": 0.96, "B2GP-PLYP-D3(BJ)": 0.85}, "agreement": "They agree on its sign, and span 0.17 eV (22% of ωB97M-V's).", "of_which_eV": {"zero-point": 0.02, "spin–orbit": 0.0}}, "anion's_vertical_detachment_energy": {"the_ion_is": "rearranged", "eV": {"ωB97M-V": 1.14, "PBE0-D3(BJ)": 1.26, "r²SCAN-D4": 1.27, "B2GP-PLYP-D3(BJ)": 1.21}, "agreement": "They agree on its sign, and span 0.13 eV (11% of ωB97M-V's).", "of_which_eV": {"spin–orbit": 0.0}}, "the_extra_electron's_orbital_in_the_relaxed_anion_in_ωB97M-V": {"percent_on": {"Y 5s": 44, "Y 4d": 29, "beyond the free atoms' filled and partly filled shells": 24}, "rms_radius_Å": 2.3, "without_that_electron_it_is_a": "singlet"}, "notes": ["At the neutral's structure, YCl2(NiPr2)⁻ isn't bound in these calculations, so no vertical affinity is given.", "YCl2(NiPr2)⁻ has 2 stretched or broken Y–C bonds (3.78, 3.90 Å).", "A spectrum is unlikely to show the adiabatic value, since that form is so unlike the neutral, and a barrier may lie between them.", "With its dipole of 4.3 D in ωB97M-V, the neutral may hold an electron very weakly at its own structure, farther out than these bases reach."]}, "breaking": {"a_threshold_is": "The least energy that an electron has to bring, for two parts at rest in their lowest forms. An ion can appear later than that, since no barrier or rate of breaking is calculated, and attachment happens only at the molecule's resonances, which aren't calculated either. A negative threshold means that the step gives out energy. To break a bond into neutrals or an ion pair, an electron usually has to excite the molecule first, which can take several eV more than the energy given. Only the breaks that are listed were calculated, and another, such as one within a ligand or the loss of H2 or HX, may need less.", "breaks": [{"parts": [{"species": "YCl(NiPr2)", "name": "chloro(diisopropylamido)yttrium", "spins": {"YCl(NiPr2)": "doublet", "YCl(NiPr2)⁺": "singlet", "YCl(NiPr2)⁻": "singlet"}, "in_ωB97M-V_eV": {"adiabatic ionisation energy, to YCl(NiPr2)⁺ (rearranged)": 5.26, "adiabatic electron affinity, to YCl(NiPr2)⁻ (rearranged)": 0.98}, "notes": ["YCl(NiPr2) has 1 further Y–C contact at a bonding distance (2.80 Å).", "YCl(NiPr2)⁺ has 1 new Y–C contact at a bonding distance (2.79 Å).", "In the search's def2-SVP, the lowest form with the neutral's bonds is a singlet 0.1 eV higher, which may not be a minimum.", "YCl(NiPr2)⁻ has 1 stretched or broken Y–C bond (3.77 Å)."]}, {"species": "Cl", "name": "chlorine atom", "spins": {"Cl": "doublet", "Cl⁺": "triplet", "Cl⁻": "singlet"}, "in_ωB97M-V_eV": {"adiabatic ionisation energy": 12.99, "adiabatic electron affinity": 3.59}}], "thresholds": [{"bond dissociation energy at 0 K": "YCl2(NiPr2) → YCl(NiPr2) + Cl", "eV": {"ωB97M-V": 5.54, "PBE0-D3(BJ)": 5.4, "r²SCAN-D4": 5.42, "B2GP-PLYP-D3(BJ)": 5.49}, "agreement": "They agree on its sign, and span 0.14 eV (3% of ωB97M-V's).", "of_which_eV": {"zero-point": -0.02, "spin–orbit": -0.04}}, {"dissociative ionisation": "e⁻ + YCl2(NiPr2) → YCl(NiPr2)⁺ (rearranged) + Cl + 2 e⁻", "eV": {"ωB97M-V": 10.81, "PBE0-D3(BJ)": 10.68, "r²SCAN-D4": 10.72, "B2GP-PLYP-D3(BJ)": 10.78}, "agreement": "They agree on its sign, and span 0.13 eV (1% of ωB97M-V's).", "of_which_eV": {"zero-point": -0.01, "spin–orbit": -0.04}, "dissociation_energy_of_YCl2(NiPr2)⁺_into_these_in_ωB97M-V_eV": 3.3}, {"dissociative ionisation": "e⁻ + YCl2(NiPr2) → YCl(NiPr2) + Cl⁺ + 2 e⁻", "eV": {"ωB97M-V": 18.53, "PBE0-D3(BJ)": 18.37, "r²SCAN-D4": 18.45, "B2GP-PLYP-D3(BJ)": 18.38}, "agreement": "They agree on its sign, and span 0.16 eV (1% of ωB97M-V's).", "of_which_eV": {"zero-point": -0.02, "spin–orbit": -0.01}, "dissociation_energy_of_YCl2(NiPr2)⁺_into_these_in_ωB97M-V_eV": 11.02}, {"dissociative attachment": "e⁻ + YCl2(NiPr2) → YCl(NiPr2)⁻ (rearranged) + Cl", "eV": {"ωB97M-V": 4.56, "PBE0-D3(BJ)": 4.57, "r²SCAN-D4": 4.7, "B2GP-PLYP-D3(BJ)": 4.56}, "agreement": "They agree on its sign, and span 0.14 eV (3% of ωB97M-V's).", "of_which_eV": {"zero-point": -0.06, "spin–orbit": -0.04}, "dissociation_energy_of_YCl2(NiPr2)⁻_into_these_in_ωB97M-V_eV": 5.35}, {"dissociative attachment": "e⁻ + YCl2(NiPr2) → YCl(NiPr2) + Cl⁻", "eV": {"ωB97M-V": 1.96, "PBE0-D3(BJ)": 1.88, "r²SCAN-D4": 1.85, "B2GP-PLYP-D3(BJ)": 1.98}, "agreement": "They agree on its sign, and span 0.13 eV (7% of ωB97M-V's).", "of_which_eV": {"zero-point": -0.02, "spin–orbit": 0.0}, "dissociation_energy_of_YCl2(NiPr2)⁻_into_these_in_ωB97M-V_eV": 2.75}, {"ion pair": "e⁻ + YCl2(NiPr2) → YCl(NiPr2)⁺ (rearranged) + Cl⁻ + e⁻", "eV": {"ωB97M-V": 7.22, "PBE0-D3(BJ)": 7.16, "r²SCAN-D4": 7.15, "B2GP-PLYP-D3(BJ)": 7.27}, "agreement": "They agree on its sign, and span 0.12 eV (2% of ωB97M-V's).", "of_which_eV": {"zero-point": -0.01, "spin–orbit": 0.0}}]}, {"parts": [{"species": "YCl2", "name": "yttrium dichloride", "spins": {"YCl2": "doublet", "YCl2⁺": "singlet", "YCl2⁻": "singlet"}, "in_ωB97M-V_eV": {"adiabatic ionisation energy": 6.56, "adiabatic electron affinity": 1.59}}, {"species": "NiPr2", "name": "diisopropylaminyl radical", "spins": {"NiPr2": "doublet", "NiPr2⁺": "singlet", "NiPr2⁻": "singlet"}, "in_ωB97M-V_eV": {"adiabatic ionisation energy, to NiPr2⁺ (rearranged)": 4.59, "adiabatic electron affinity": 0.74}, "notes": ["NiPr2⁺ has 1 stretched or broken C–H bond (1.97 Å) and 1 new N–H contact at a bonding distance (1.02 Å).", "In the search's def2-SVP, the lowest form with the neutral's bonds is a triplet 3.8 eV higher, which may not be a minimum."]}], "thresholds": [{"bond dissociation energy at 0 K": "YCl2(NiPr2) → YCl2 + NiPr2", "eV": {"ωB97M-V": 3.97, "PBE0-D3(BJ)": 3.8, "r²SCAN-D4": 3.74, "B2GP-PLYP-D3(BJ)": 3.99}, "agreement": "They agree on its sign, and span 0.25 eV (6% of ωB97M-V's).", "of_which_eV": {"zero-point": -0.06, "spin–orbit": 0.0}}, {"dissociative ionisation": "e⁻ + YCl2(NiPr2) → YCl2⁺ + NiPr2 + 2 e⁻", "eV": {"ωB97M-V": 10.53, "PBE0-D3(BJ)": 10.38, "r²SCAN-D4": 10.26, "B2GP-PLYP-D3(BJ)": 10.62}, "agreement": "They agree on its sign, and span 0.36 eV (3% of ωB97M-V's).", "of_which_eV": {"zero-point": -0.05, "spin–orbit": 0.0}, "dissociation_energy_of_YCl2(NiPr2)⁺_into_these_in_ωB97M-V_eV": 3.02}, {"dissociative ionisation": "e⁻ + YCl2(NiPr2) → YCl2 + NiPr2⁺ (rearranged) + 2 e⁻", "eV": {"ωB97M-V": 8.56, "PBE0-D3(BJ)": 8.45, "r²SCAN-D4": 8.48, "B2GP-PLYP-D3(BJ)": 8.57}, "agreement": "They agree on its sign, and span 0.12 eV (1% of ωB97M-V's).", "of_which_eV": {"zero-point": 0.03, "spin–orbit": 0.0}, "dissociation_energy_of_YCl2(NiPr2)⁺_into_these_in_ωB97M-V_eV": 1.05}, {"dissociative attachment": "e⁻ + YCl2(NiPr2) → YCl2⁻ + NiPr2", "eV": {"ωB97M-V": 2.38, "PBE0-D3(BJ)": 2.44, "r²SCAN-D4": 2.55, "B2GP-PLYP-D3(BJ)": 2.46}, "agreement": "They agree on its sign, and span 0.17 eV (7% of ωB97M-V's).", "of_which_eV": {"zero-point": -0.07, "spin–orbit": 0.0}, "dissociation_energy_of_YCl2(NiPr2)⁻_into_these_in_ωB97M-V_eV": 3.17}, {"dissociative attachment": "e⁻ + YCl2(NiPr2) → YCl2 + NiPr2⁻", "eV": {"ωB97M-V": 3.23, "PBE0-D3(BJ)": 3.17, "r²SCAN-D4": 3.08, "B2GP-PLYP-D3(BJ)": 3.25}, "agreement": "They agree on its sign, and span 0.17 eV (5% of ωB97M-V's).", "of_which_eV": {"zero-point": -0.16, "spin–orbit": 0.0}, "dissociation_energy_of_YCl2(NiPr2)⁻_into_these_in_ωB97M-V_eV": 4.02}, {"ion pair": "e⁻ + YCl2(NiPr2) → YCl2⁻ + NiPr2⁺ (rearranged) + e⁻", "eV": {"ωB97M-V": 6.97, "PBE0-D3(BJ)": 7.09, "r²SCAN-D4": 7.29, "B2GP-PLYP-D3(BJ)": 7.05}, "agreement": "They agree on its sign, and span 0.32 eV (5% of ωB97M-V's).", "of_which_eV": {"zero-point": 0.01, "spin–orbit": 0.0}}]}], "notes": ["In ωB97M-V the lowest dissociative ionisation here is e⁻ + YCl2(NiPr2) → YCl2 + NiPr2⁺ (rearranged) + 2 e⁻, at 8.56 eV. It's the lowest in the other methods too.", "Of the thresholds given, the lowest whose ion keeps its own bonds is e⁻ + YCl2(NiPr2) → YCl2⁺ + NiPr2 + 2 e⁻, at 10.53 eV.", "In ωB97M-V the lowest dissociative attachment here is e⁻ + YCl2(NiPr2) → YCl(NiPr2) + Cl⁻, at 1.96 eV. It's the lowest in the other methods too."]}, "structures": [{"species": "YCl2(NiPr2)", "spin": "singlet", "in_ωB97X-D3(BJ)": {"parts": [{"part": "Y", "count": 1, "Hirshfeld_charge_e": 0.66}, {"part": "Cl", "count": 2, "distances_Å": {"Y–Cl": 2.48}, "Hirshfeld_charge_e": -0.34}, {"part": "NiPr2", "count": 1, "distances_Å": {"Y–N": 2.104}, "Hirshfeld_charge_e": 0.03}], "angles_degrees": {"Cl–Y–Cl": [127], "Cl–Y–N": [116, 117]}, "zero_point_energy_eV": 5.359, "atoms_Å": "Y 0.000 0.000 0.000; Cl -0.493 2.379 -0.500; Cl 2.090 -0.919 0.967; C -0.367 -1.407 -2.501; C -1.567 -1.995 -1.743; C -2.876 -1.728 -2.489; N -1.518 -1.393 -0.428; C -2.473 -1.728 0.606; C -2.471 -3.211 0.982; C -2.088 -0.853 1.809; H -0.269 -1.794 -3.525; H 0.588 -1.655 -1.994; H -0.476 -0.306 -2.608; H -1.415 -3.093 -1.688; H -2.860 -2.173 -3.497; H -3.732 -2.159 -1.948; H -3.046 -0.642 -2.583; H -3.503 -1.445 0.309; H -3.184 -3.418 1.797; H -1.463 -3.521 1.305; H -2.759 -3.836 0.122; H -2.751 -0.991 2.675; H -2.148 0.226 1.554; H -1.070 -1.111 2.170"}}, {"species": "YCl2(NiPr2)⁺", "spin": "doublet", "⟨S²⟩_in_ωB97M-V": 0.75, "starts_relaxed": {"by the learned potential": 30, "by DFT": 3}, "in_ωB97X-D3(BJ)": {"parts": [{"part": "Y", "count": 1, "Hirshfeld_charge_e": 0.79, "Hirshfeld_spin": 0.03}, {"part": "Cl", "count": 2, "distances_Å": {"Y–Cl": 2.408}, "Hirshfeld_charge_e": -0.25, "Hirshfeld_spin": 0.01}, {"part": "NiPr2", "count": 1, "distances_Å": {"Y–N": 2.308}, "Hirshfeld_charge_e": 0.71, "Hirshfeld_spin": 0.95}], "angles_degrees": {"Cl–Y–Cl": [133], "Cl–Y–N": [113, 114]}, "zero_point_energy_eV": 5.34, "atoms_Å": "Y 0.000 0.000 0.000; Cl -0.623 2.246 -0.604; Cl 1.998 -0.967 0.934; C -0.472 -1.492 -2.508; C -1.673 -2.113 -1.783; C -3.010 -1.870 -2.499; N -1.656 -1.540 -0.461; C -2.596 -1.838 0.591; C -2.650 -3.338 0.912; C -2.159 -0.972 1.779; H -0.349 -1.877 -3.530; H 0.479 -1.735 -1.991; H -0.604 -0.395 -2.619; H -1.521 -3.205 -1.678; H -2.952 -2.272 -3.520; H -3.839 -2.374 -1.983; H -3.229 -0.793 -2.562; H -3.598 -1.515 0.244; H -3.338 -3.504 1.753; H -1.655 -3.713 1.199; H -3.018 -3.919 0.055; H -2.817 -1.087 2.652; H -2.201 0.108 1.527; H -1.147 -1.266 2.128"}}, {"species": "YCl2(NiPr2)⁻", "spin": "doublet", "⟨S²⟩_in_ωB97M-V": 0.75, "starts_relaxed": {"by the learned potential": 30, "by DFT": 3}, "in_ωB97X-D3(BJ)": {"parts": [{"part": "Y", "count": 1, "Hirshfeld_charge_e": 0.18, "Hirshfeld_spin": 0.89}, {"part": "Cl", "count": 2, "distances_Å": {"Y–Cl": 2.534}, "Hirshfeld_charge_e": -0.4, "Hirshfeld_spin": 0.02}, {"part": "NiPr2", "count": 1, "distances_Å": {"Y–N": 2.14}, "Hirshfeld_charge_e": -0.4, "Hirshfeld_spin": 0.08}], "angles_degrees": {"Cl–Y–Cl": [115], "Cl–Y–N": [107, 108]}, "zero_point_energy_eV": 5.339, "atoms_Å": "Y 0.000 0.000 0.000; Cl -1.094 1.895 1.278; Cl -1.097 -0.551 -2.207; C -2.348 -2.800 0.966; C -0.842 -3.009 1.182; C -0.257 -3.898 0.077; N -0.141 -1.736 1.244; C 0.493 -1.390 2.508; C 1.647 -2.331 2.886; C -0.499 -1.219 3.668; H -2.769 -2.180 1.773; H -2.520 -2.276 0.011; H -2.895 -3.760 0.934; H -0.720 -3.553 2.140; H -0.776 -4.872 0.015; H 0.815 -4.080 0.259; H -0.354 -3.394 -0.899; H 0.968 -0.388 2.362; H 1.276 -3.355 3.065; H 2.157 -1.995 3.806; H 2.383 -2.371 2.069; H -1.012 -2.171 3.890; H 0.011 -0.890 4.590; H -1.258 -0.467 3.403"}}], "run_times": ["ωB97X-D3(BJ) relaxations of a neutral species, with its vibrations, and its single points in four functionals and with spin–orbit coupling, and its ions at that structure, its Hartree–Fock orbitals and its dipole in small fields, in PySCF, 2 runs (23 to 24 atoms): 1,345 to 1,652 s each on 16 vCPUs (AMD EPYC, Intel Xeon).", "search over the ions' shapes, conformers and spins, with the learned potential OrbMol-v2, 4 runs (3 to 24 atoms): 22 to 314 s each on 4 vCPUs (AMD EPYC).", "ωB97X-D3(BJ) relaxations of a cation, with its vibrations, and its single points in four functionals and with spin–orbit coupling, in PySCF, 2 runs (23 to 24 atoms): 1,089 to 1,440 s each on 16 vCPUs (AMD EPYC).", "ωB97X-D3(BJ) relaxations of an anion, with its vibrations, and its single points in four functionals and with spin–orbit coupling, in PySCF, 2 runs (23 to 24 atoms): 2,401 to 2,786 s each on 16 vCPUs (AMD EPYC, Intel Xeon).", "search over shapes, conformers and spins, with the learned potential OrbMol-v2 (23 atoms): 62 s on 4 vCPUs (AMD EPYC).", "ωB97X-D3(BJ) relaxations of a neutral species, with its vibrations, and its single points in four functionals and with spin–orbit coupling, and its ions at that structure, its Hartree–Fock orbitals and its dipole in small fields, in PySCF, 2 runs (1 to 3 atoms): 20 to 279 s each on 4 vCPUs (AMD EPYC).", "ωB97X-D3(BJ) relaxations of a cation, with its vibrations, and its single points in four functionals and with spin–orbit coupling, in PySCF, 2 runs (1 to 3 atoms): 14 to 133 s each on 4 vCPUs (AMD EPYC).", "ωB97X-D3(BJ) relaxations of an anion, with its vibrations, and its single points in four functionals and with spin–orbit coupling, in PySCF, 2 runs (1 to 3 atoms): 13 to 288 s each on 4 vCPUs (AMD EPYC).", "ωB97X-D3(BJ) relaxations of a neutral species, with its vibrations, and its single points in four functionals and with spin–orbit coupling, and its ions at that structure, its Hartree–Fock orbitals and its dipole in small fields, in PySCF (21 atoms): 1,342 s on 8 vCPUs (AMD EPYC).", "ωB97X-D3(BJ) relaxations of a cation, with its vibrations, and its single points in four functionals and with spin–orbit coupling, in PySCF (21 atoms): 975 s on 8 vCPUs (Intel Xeon).", "ωB97X-D3(BJ) relaxations of an anion, with its vibrations, and its single points in four functionals and with spin–orbit coupling, in PySCF (21 atoms): 511 s on 8 vCPUs (AMD EPYC)."]}